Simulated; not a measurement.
{"property": "capture of carriers at a defect's level", "host": "monoclinic HfO₂", "formula": "HfO2", "space_group": "P2_1/c", "defect": "C on a site of O", "symbol": "C_O", "level": "(+4/+3)", "lies_on": "site 2 of O's 2 kinds (3 Hf at a mean 2.08 Å in the crystal)", "method": "Every value is calculated by DFT, and not measured, in our plane-wave PAW DFT code. Each is under its method's name: the screened hybrid HSE06; DD-r²SCAN, which is r²SCAN with a share of 1/ε∞ = 0.22 of unscreened exact exchange; the middle-range hybrid HISS; or plain r²SCAN, whose gap is too narrow. The cell has 144 sites, on r²SCAN's lattice, with one mean-value k-point and smooth cutoffs centred on 510 eV (HSE06 and HISS) and 540 eV (DD-r²SCAN and r²SCAN). Each charge's start came from a search of many sites, shapes and spins in r²SCAN and HSE06, on an earlier build. HSE06 relaxed those starts. To find two states that a downhill path joins, one charge's structure is then given the other charge and relaxed. Each method relaxed both states at those spins, and followed each along the line through the minima, with closed shells kept unpolarised. Lower electronic states were searched for at both minima's structures, and not at the other points. The points take a looser SCF tolerance than the default, which moved a test's energy by under 0.2 meV. Where the carrier leaves its orbital on the defect, the difference of the two curves is extended as a straight line. Levels have Kumagai and Oba's correction (Phys. Rev. B 89, 195205), and count from that method's own band edges. The ions beyond the cell are added, as a second vibration that a point charge displaces, to the relaxation energies, Huang–Rhys factors, light, barriers and cross-sections. Cross-sections follow Alkauskas, Yan and Van de Walle (Phys. Rev. B 90, 075202), on each method's anharmonic curves. All take HSE06's electron–phonon coupling with the bands within 26 meV of the edge, uncorrected for the cell's charge, and a point charge's Sommerfeld factor at HSE06's harmonic mean mass. That analysis is by our own code. There is no spin–orbit coupling, dispersion term, vibrational entropy or narrowing of the gap by vibrations.", "lab_check": {"result": "This kind missed most of the marks that were set before it was compared with measurements. Only its levels passed. The figures are HSE06's, mostly for Si, Ge and GaN, and no gate oxide or silicon nitride was checked.", "levels": "Passed in HSE06 and DD-r²SCAN, and missed in the other two. 55 of 57 were found, and missed by 0.13 eV on average (10% of the gap), and by up to 0.67. DD-r²SCAN's missed by 0.13, HISS's by 0.18 and r²SCAN's by 0.28. Differences within a host missed by 0.14 eV, which is 90% of their mean size, though those over 0.2 eV had the right sign in 93% of pairs. The only three in oxides (Ga₂O₃ and ZnO) were all about 0.4 eV too shallow (34 to 71% of their depth). HSE06's gaps of GaN and AlN are 8% too narrow, and the other hybrids' 5 to 16% too wide. Oxides' gaps may be further off.", "relaxation_energies": "Missed. 20 were too large by 0.17 eV on average (53% of the measured mean), as an offset and not a factor, and the other hybrids' were larger still. In GaN about 0.07 eV of that comes from how the measured ones are defined. Changes within a host were good to 28%, and those over 0.1 eV had the right sign in 96% of pairs. Ten phonon energies were 37% too low, largely as they leave out the ions beyond the cell.", "light": "Missed. All 16 energies were too low, by 0.45 eV on average (17%; DD-r²SCAN's missed by 12% and HISS's by 11%) and by up to 1.3 in ZnO, though changes over 0.2 eV within a host all had the right sign. Ten widths in GaN were within 11% on average, but their order was unreliable.", "cross_sections": "Missed badly. 30 of 44 got a value. The 16 that release under three times their relaxation energy were off by a median factor of 10, and by up to 10⁵. The other 14 were off by a median factor of about 6,000, and by up to 10¹⁰ or more, nearly all too low, as were all 7 at attractive centres.", "barriers": "Missed. The cross-sections' own had a value for only 11, which missed by 0.02 eV on average, or as much as their size. Of the 16 classical barriers on the curves, 8 were under 0.1 eV, and the rest were 0.12 to 2.3 eV. So a high barrier or a small cross-section here doesn't show that the real capture is slow."}, "known_error": "A random sample, of 69 levels of 25 defects, was repeated in HSE06 in a cell about twice as large, at one k-point. In gaps over 2 eV the levels moved by 0.3% of the gap on average, the relaxation energies by 1.5% of their mean and the barriers by 5% of theirs. In narrower gaps those were 1.3%, 7% and 27%, the last mostly in a few cases. Cross-sections typically moved under twofold, but at worst by over 10⁵ (in Ge). By the later, fuller set of those repeats, about one in nine distances between the minima, and one in seven Huang–Rhys factors, moved by 10% or more. Searching 26 crossings in all coordinates changed their barriers by about 20% of their mean, and lowered 5 by over 0.1 eV. In a small cell, VASP's HSE06 repeated 172 sums of the two relaxation energies to 0.3% of their mean in the wider gaps, and to 0.5% in the narrower. In one more it ended in another electronic state, and was 55% higher. A barrier that rests on an extended curve is rough. Searching 61 defects again, with three times the random moves, found a lower state at 7 of their 183 stable charges (4%).", "definitions": "Q is the mass-weighted distance along the straight line from the higher charge's minimum (x = 0) to the lower's (x = 1). A charge's relaxation energy is its energy at the other's structure above its own minimum. Its phonon energy is from the cell's curvature along Q about that minimum, and its Huang–Rhys factor counts the phonons in its relaxation. A barrier on the curves is the least classical energy at which the two states meet, with the carrier at its band's edge. Tunnelling or a crossing off the line can make a real activation energy far lower, and a repulsive centre's field adds to it. Marcus's is (released − λ)²/4λ, for the mean relaxation energy λ, where the two are within twofold. A capture is inverted if it releases more than the final charge's relaxation energy. Light's energies are vertical ones, between the level and that band's edge. They're given where they lie in the gap and both charges keep the carrier on the defect, and don't show that it glows. A width is at half height, for a Gaussian. It takes one vibration along the line for all those in the cell, and so is narrower than they would give wherever soft and stiff ones both take part. A cross-section is for direct capture by many phonons alone, into one final structure, and is the coefficient over √(3kT/m), with the density-of-states mass. It leaves out capture through excited or hydrogen-like states, other vibrations, Auger capture and light, so a real one can be far larger. The carrier is taken to be in its band, though many oxides trap holes by themselves. A host's atom between the sites, with an empty site beside it, has sometimes just swung aside by about 1 Å, with its bonds whole. A small v is a vacancy.", "notes_with_values_in_HSE06_unless_they_name_another_method": ["In this host HSE06 traps a hole with no defect, about 0.11 eV from its band's edge. So a defect binds one only by as much as its level is deeper than that."], "band_gap_eV": {"HSE06": 5.72, "DD-r²SCAN": 6.58, "HISS": 6.58, "r²SCAN": 4.59}, "level_above_valence_band_eV": {"HSE06": 2.4, "DD-r²SCAN": 2.76, "HISS": 2.84, "r²SCAN": 1.58}, "distance_between_the_minima_u½Å": {"HSE06": 3.01, "DD-r²SCAN": 3.04, "HISS": 3.1, "r²SCAN": 2.87}, "longest_move_of_an_atom_Å": {"HSE06": 0.2, "DD-r²SCAN": 0.21, "HISS": 0.21, "r²SCAN": 0.19}, "part_of_each_relaxation_energy_from_ions_beyond_the_cell_eV": 0.28, "states": [{"charge": 4, "net_spin_μB": 0, "structure_in_HSE06": "One C lies between the sites, with 2 O at 1.29 to 1.31 Å and 4 Hf at 2.52 to 2.82 Å. A 3-fold site of O is empty, 1.16 Å from the C. Of the host's other atoms, these have drawn apart: Hf–O from 2.14 to 3.01 Å and Hf–O from 2.14 to 2.84 Å.", "relaxation_energy_eV": {"HSE06": 1.36, "DD-r²SCAN": 1.43, "HISS": 1.5, "r²SCAN": 1.25}, "phonon_energy_meV": {"HSE06": 32, "DD-r²SCAN": 33, "HISS": 33, "r²SCAN": 32}, "Huang_Rhys_factor": {"HSE06": 37.0, "DD-r²SCAN": 38.0, "HISS": 40.0, "r²SCAN": 33.0}}, {"charge": 3, "net_spin_μB": 1, "structure_in_HSE06": "One C lies between the sites, with 2 O at 1.38 to 1.39 Å and 3 Hf at 2.31 to 2.63 Å. A 3-fold site of O is empty, 1.04 Å from the C. Of the host's other atoms, these have drawn apart: Hf–O from 2.14 to 3.10 Å.", "relaxation_energy_eV": {"HSE06": 1.35, "DD-r²SCAN": 1.42, "HISS": 1.5, "r²SCAN": 1.26}, "phonon_energy_meV": {"HSE06": 32, "DD-r²SCAN": 33, "HISS": 33, "r²SCAN": 32}, "Huang_Rhys_factor": {"HSE06": 37.0, "DD-r²SCAN": 38.0, "HISS": 40.0, "r²SCAN": 34.0}}], "electron_capture": {"reaction": "C_O(+4) + e⁻ → C_O(+3)", "centre": "attractive", "energy_released_eV": {"HSE06": 3.32, "DD-r²SCAN": 3.82, "HISS": 3.74, "r²SCAN": 3.0}, "barrier_rests_on_an_extended_curve_in": "DD-r²SCAN and HISS", "Marcus's_barrier_eV": {"HSE06": 0.7, "DD-r²SCAN": 1.0, "HISS": 0.83, "r²SCAN": 0.61}, "emitted_light_eV": {"HSE06": 1.96, "DD-r²SCAN": 2.4, "HISS": 2.24, "r²SCAN": 1.74}, "its_width_at_0_K_eV": {"HSE06": 0.55, "DD-r²SCAN": 0.56, "HISS": 0.58, "r²SCAN": 0.54}, "absorbed_light_that_frees_the_carrier_eV": {"HSE06": 4.68, "DD-r²SCAN": 5.25, "HISS": 5.24, "r²SCAN": 4.25}, "doubts_on_the_cross_section": "An attractive centre often captures much faster through its hydrogen-like states.", "direct_multiphonon_cross_section_at_300_K_cm²": {"HSE06": 5.9e-21, "DD-r²SCAN": 4.1e-24, "HISS": 1.6e-22, "r²SCAN": 1.2e-19}, "its_range_among_the_hybrids_in_decades": 3.2, "in_HSE06": {"coupling_eV_per_u½Å": 0.033, "coupling_taken_at": "C_O(+3)", "Sommerfeld_factor_at_300_K": 42.0, "coefficient_at_300_K_cm³_per_s": 5.6e-14, "cross_section_cm²": {"150 K": 5.5e-22, "450 K": 7.9e-20}, "its_activation_energy_near_300_K_eV": 0.14}}, "hole_capture": {"reaction": "C_O(+3) + h⁺ → C_O(+4)", "centre": "repulsive", "energy_released_eV": {"HSE06": 2.4, "DD-r²SCAN": 2.76, "HISS": 2.84, "r²SCAN": 1.58}, "barrier_on_the_curves_eV": {"r²SCAN": 0.02}, "Marcus's_barrier_eV": {"HSE06": 0.2, "DD-r²SCAN": 0.31, "HISS": 0.3, "r²SCAN": 0.02}, "emitted_light_eV": {"HSE06": 1.04, "DD-r²SCAN": 1.33, "HISS": 1.34, "r²SCAN": 0.33}, "its_width_at_0_K_eV": {"HSE06": 0.56, "DD-r²SCAN": 0.57, "HISS": 0.58}, "absorbed_light_that_frees_the_carrier_eV": {"HSE06": 3.76, "DD-r²SCAN": 4.18, "HISS": 4.34, "r²SCAN": 2.84}, "no_cross_section": "No usable electron–phonon coupling was obtained."}, "agreement_between_methods": {"the_level_lies": {"in the gap's lower half": "HSE06, DD-r²SCAN, HISS and r²SCAN"}, "the_lower_barrier_on_the_curves_is": {"the hole's": "HSE06, DD-r²SCAN, HISS and r²SCAN"}, "the_electron's_capture_is": {"inverted": "HSE06, DD-r²SCAN, HISS and r²SCAN"}, "the_hole's_capture_is": {"inverted": "HSE06, DD-r²SCAN, HISS and r²SCAN"}, "range_of_λ_among_the_hybrids_as_percent_of_its_mean": 10}, "atoms_in_HSE06": {"orbital_that_takes_the_carrier": "By Löwdin's projections at x = 0.5 and one k-point, which can make like atoms differ, it has 43% on C1 (mostly p), 11% on Hf3 (mostly d), 11% on O1 (mostly p), 10% on O2 (mostly p) and 6% on Hf1 (mostly d), and 1% on the half of the atoms that is furthest from the defect.", "bonds_and_near_distances_that_change_most_Å_from_+4_to_+3": ["Hf6–O1 2.837 → 2.604", "Hf3–C1 2.539 → 2.309", "Hf5–O1 2.548 → 2.418", "O1–C1 1.290 → 1.392", "Hf4–C1 2.817 → 2.907", "Hf7–O2 3.008 → 3.097"], "columns": "atom | place at x = 0, in Å from the defect's middle | move to x = 1, in Å | moments at x = 0 and 1, in μB | Bader charges likewise", "nearest_atoms": ["C1 | -0.28 -0.44 0.25 | 0.07 0.03 -0.17 | 0.00 0.42 | 1.12 0.50", "O1 | -0.35 -1.52 -0.46 | -0.04 -0.07 -0.18 | 0.00 0.11 | -1.33 -1.28", "O2 | -0.15 -0.57 1.54 | 0.00 0.00 -0.09 | 0.00 0.12 | -1.32 -1.29", "Hf1 | -1.55 1.58 -0.55 | 0.01 -0.04 0.01 | 0.00 0.08 | 2.71 2.70", "Hf2 | 1.11 1.29 1.67 | 0.00 -0.07 -0.03 | 0.00 0.02 | 2.74 2.74", "Hf3 | 1.78 -1.12 -1.08 | -0.06 0.03 0.07 | 0.00 0.13 | 2.71 2.67", "O3 | -2.55 -0.06 0.66 | -0.08 0.01 0.01 | 0.00 0.02 | -1.38 -1.39", "O5 | -0.68 2.10 1.33 | 0.01 -0.02 0.00 | 0.00 0.00 | -1.36 -1.36", "O6 | 0.68 -0.37 -2.64 | 0.02 0.01 -0.06 | 0.00 0.00 | -1.37 -1.37", "O7 | -0.22 2.91 -1.25 | -0.01 0.00 0.00 | 0.00 0.00 | -1.36 -1.36", "Hf4 | -2.05 -1.61 2.10 | 0.04 0.04 -0.05 | 0.00 0.02 | 2.76 2.77", "Hf5 | -1.53 -3.78 -0.39 | 0.03 0.05 -0.03 | 0.00 0.01 | 2.77 2.77", "Hf6 | -1.05 -1.39 -3.21 | 0.02 0.00 0.05 | 0.00 0.00 | 2.77 2.78", "Hf7 | 0.64 -1.16 4.38 | 0.00 -0.01 0.00 | 0.00 0.00 | 2.77 2.76"]}, "curves_in_HSE06": {"columns": "x | Q in u½Å | the cell's energy in eV above its own minimum, of C_O(+4) | of C_O(+3). Brackets mark a point that the curve leaves out, as one charge's electrons are changing their state there or before it, and a dash one that wasn't obtained.", "points": ["-1.49 | -4.48 | 2.601 | –", "-1.10 | -3.31 | 1.403 | (4.130)", "-0.72 | -2.18 | 0.604 | 2.994", "-0.36 | -1.07 | 0.144 | 1.919", "0.00 | 0.00 | 0.000 | 1.070", "0.25 | 0.75 | 0.069 | 0.609", "0.50 | 1.50 | 0.275 | 0.274", "0.75 | 2.26 | 0.613 | 0.069", "1.00 | 3.01 | 1.079 | 0.000", "1.36 | 4.08 | 1.957 | 0.144", "1.73 | 5.20 | 3.113 | 0.606", "2.10 | 6.32 | 4.483 | 1.407", "2.48 | 7.47 | (6.009) | 2.610"]}, "host_crystal": {"primitive_cell_Å": ["5.1136 0.0000 -0.0068", "0.0000 5.1816 0.0000", "-0.8647 0.0000 5.2237"], "supercell_matrix": [[-1, 2, -1], [1, 2, 1], [2, -1, -1]], "nearest_image_Å": 12.4, "means_over_directions_in_r²SCAN": {"optical_permittivity": 4.55, "static_permittivity": 17.6, "mean_longitudinal_optical_phonon_meV": 83}, "masses_of_one_band_and_valley_in_HSE06": {"electron": {"density_of_states": 1.6, "harmonic_mean": 1.3}, "hole": {"density_of_states": 3.1, "harmonic_mean": 2.7}}}, "notes_on_the_results": {"notes_with_values_in_HSE06_unless_they_name_another_method": ["This C_O(+4) lies 0.20 eV above the lowest that was found at that charge, and so is metastable. The level between the two charges' lowest states is at 2.61 eV from the valence band's edge.", "In C_O(+4), C has left its site.", "In C_O(+3), C has left its site."]}, "run_times": ["HSE06 relaxation and search for lower electronic states in our DFT code, 4 runs (144 atoms): 29 to 41 s each on one H100.", "HSE06 in our DFT code: both charges' relaxations, the points of both curves, and the searches for lower electronic states (144 atoms): 232 s on one H100.", "HSE06 relaxation of the perfect supercell, and band edges in the primitive cell, in our DFT code (144 atoms): 19 s on one H200.", "HSE06 electron–phonon couplings with the band edges in our DFT code (144 atoms): 162 s on one H100.", "DD-r²SCAN in our DFT code: both charges' relaxations, the points of both curves, and the searches for lower electronic states (144 atoms): 275 s on one H100.", "DD-r²SCAN relaxation of the perfect supercell, and band edges in the primitive cell, in our DFT code (144 atoms): 17 s on one H200.", "HISS in our DFT code: both charges' relaxations, the points of both curves, and the searches for lower electronic states (144 atoms): 280 s on one H100.", "HISS relaxation of the perfect supercell, and band edges in the primitive cell, in our DFT code (144 atoms): 49 s on one H200.", "r²SCAN in our DFT code: both charges' relaxations, the points of both curves, and the searches for lower electronic states (144 atoms): 1,305 s on 32 vCPUs (Intel Xeon).", "r²SCAN relaxation of the perfect supercell, and band edges in the primitive cell, in our DFT code (144 atoms): 20 s on 32 vCPUs (AMD EPYC)."]}